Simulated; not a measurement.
{"film": "amorphous InGaZnO₄ of low density (5.53 g/cm³)", "defect": "an oxygen vacancy", "method": "Plane-wave PAW DFT in VASP 6.6.1, with the potentials In_d, Ga_d_GW, Zn, O and H, at 450 eV, in a periodic amorphous cell of about 72 metal atoms, made self-consistent at the one k-point (¼, ¼, ¼). Each run begins with a rough one in PBEsol, which in a charged cell gives a BRMIX warning, as it starts from neutral atoms. Every run is a single point at a structure that r²SCAN relaxed in our DFT code, in a cell that a learned potential had quenched. A defect's structure is a minimum from a search about one site. It needn't be the lowest there, nor its charge the stable one. The cell has one defect for about 100 O, and a uniform background cancels any charge. Its O are matched to the perfect film's by the least movement, which also names any vacant site, and a distance from the defect is from the nearest of that site and its H. r²SCAN and LAK are meta-GGAs, and HSE06 is a screened hybrid. A shift is a core electron's binding energy, as XPS sees it, less its element's mean in the perfect cell. An initial-state shift has no hole, and is that of the depth of r²SCAN's 1s level, for the metals too. A shift with the hole comes from the cost in total energy of taking an electron from one atom's O 1s, In 3d, Ga 2p or Zn 2p shell and out of the cell, while the valence electrons relax, without spin, and the atoms and the other core electrons are held. That cost less the 1s level's depth is set against its mean over eight O, or two atoms of that metal, drawn at random from the perfect cell, and the difference is added to the initial-state shift. A defect's cell is aligned with the perfect one on the levels of the half of the atoms that lie furthest from the defect. The atoms described are any hydroxyl's O, the nearest metal to any H on metal and, where electrons are trapped, the nearby metal or pair of metals whose spheres gain most s electrons in r²SCAN. Beside an H, those must also match the metals that hold the electrons in our DFT code. If that leaves no O or no metal, the most changed one is added, which is that within 4 Å whose 1s level the defect moves most, up or down. In, Ga and Zn count as bonded to O within 2.65, 2.35 and 2.5 Å, and to H within 2.45, 2.2 and 2.25, and H to O within 1.3.", "film's_making": "The film is modelled by 8 cubic, periodic and stoichiometric cells of 168 atoms, with no surface and no hydrogen of their own. A learned potential cooled each from a melt, at 10 K/ps from 1,900 to 700 K, in a swollen box that it then released, which left it less dense, with wider voids. r²SCAN relaxed the cells to zero pressure, though a cube keeps a shear stress of about 1 GPa, and aged them: it put a vacancy (neutral, and +2) or a proton at each O, or a hydride beside each metal atom, relaxed, undid that and relaxed again, and kept any form that was over 0.04 eV lower with no O–O or metal–metal bond. A wider search can still find lower ones. A sputtered or ALD film isn't made so, and its structure may differ.", "known_errors": "An initial-state shift can have the wrong sign beside a defect: in our first 450 or so defects, r²SCAN's hole added 0.4 to 1.0 eV at a hydroxyl, and took 0.3 to 1.0 eV from a metal with trapped electrons, 0.2 ± 0.1 from a hydride's metal and 0.1 ± 0.2 from an O beside a vacancy. Beside a charged defect that was alone, with no free carriers, the shifts would be roughly 0.2 eV higher for each positive charge and lower for each negative one, which can be 100% of them, and that isn't added. The few drawn atoms leave the zero of the shifts with a hole unsure by about 0.04 eV, or 8% of a shift of 0.5 eV. In five defects' cells, a cutoff of 600 eV or four k-points moved r²SCAN's shifts by at most 0.01 eV, or 2% of their mean size. Between gases, such shifts were within about 5% of those of PySCF with all electrons, though each metal had only two or three gases. No larger cell was tried, and no second code has repeated a film.", "lab_check": "Against hydroxyls' measured O 1s shifts in eight crystalline hydroxides and oxyhydroxides, r²SCAN's were 14% (0.16 eV) off on average, mostly too small, which passes our bar of 25%. LAK's and HSE06's were 12% off. In amorphous InGaZnO₄, ZnGa₂O₄ and ZnAl₂O₄, seven separations of O 1s from a metal's line, less the same in that metal's own oxide, were 92% (0.23 eV) off in r²SCAN, which misses that bar, though the sources themselves scatter by 0.1 to 0.3 eV. The shifts of metal–metal bonds in GaSe and InSe had the right sign and were 33% too small, but are too few for a test. No shift at a vacancy or a hydride was checked.", "series": "XPS shifts: oxygen vacancies in amorphous InGaZnO₄ of low density (5.53 g/cm³)", "cell": {"name": "cell 3, site 84", "atoms_with_no_defect": "In24 Ga24 Zn24 O96", "side_Å": 13.13, "film's_density_g/cm³": 5.53}, "charge": "0", "metals_about_the_vacant_site_in_the_perfect_film": "In3Ga", "atoms_within_4_Å_of_the_defect_or_described_below,_by_their_numbers_in_this_cell,_xyz_in_Å": "the vacant site: 0.00 0.00 0.00; In 13: 0.06 -0.31 1.51; Ga 38: -1.80 0.13 -0.25; O 139: 1.77 1.26 1.07; In 15: 1.47 1.82 -1.03; In 1: 1.90 -1.81 -0.60; O 160: 1.10 -2.06 1.36; O 125: 2.32 -0.06 -1.58; O 144: 0.15 -2.23 -1.76; O 106: -2.00 -0.09 -2.15; O 79: -2.47 1.85 -0.56; O 152: -1.64 -0.68 2.69; Ga 24: 0.62 2.50 1.97; O 72: 0.51 3.33 0.16; Ga 37: -0.99 -1.40 -2.98; O 98: 0.40 2.02 -2.80; O 143: -3.42 -0.54 0.38; O 133: 0.38 1.09 3.29; O 77: -1.28 2.72 2.06; O 145: 3.69 -0.99 0.82", "about_this_form": ["The film doesn't go back once this defect is undone, so its changes include a lasting rearrangement."], "atoms": [{"line": "O 1s of atom 143", "is": "the most changed O within 4 Å", "neighbours_(and_how_many_O_each_metal_has)": "Ga at 1.83 Å (4 O), Ga at 1.87 Å (3 O), Zn at 1.90 Å (4 O)", "from_the_defect_Å": 3.48, "in_the_perfect_film": "Ga at 1.84 Å (4 O), Ga at 1.84 Å (4 O), Zn at 1.93 Å (4 O)", "moved_from_there_Å": 0.09, "initial-state_shift_in_r²SCAN_eV": -0.17, "of_which_the_change_from_the_perfect_film_eV": -0.33, "shift_with_the_hole_eV": {"r²SCAN": 0.02, "LAK": 0.0, "HSE06": 0.0}}, {"line": "In 3d of atom 13", "is": "a metal with a share of the trapped electrons", "neighbours": "O at 2.04, 2.10, 2.29 and 2.37 Å; nearest metal Ga at 2.59 Å", "from_the_defect_Å": 1.54, "in_the_perfect_film": "O at 2.05, 2.09, 2.19, 2.21, 2.26 and 2.32 Å; nearest metal Ga at 2.90 Å", "moved_from_there_Å": 0.87, "s_electrons_gained_in_r²SCAN": 0.1, "initial-state_shift_in_r²SCAN_eV": 0.46, "of_which_the_change_from_the_perfect_film_eV": 0.55, "shift_with_the_hole_eV": {"r²SCAN": 0.04, "LAK": 0.0, "HSE06": 0.01}}, {"line": "Ga 2p of atom 38", "is": "a metal with a share of the trapped electrons", "neighbours": "O at 1.87, 1.87 and 1.93 Å; nearest metal In at 2.59 Å", "from_the_defect_Å": 1.82, "in_the_perfect_film": "O at 1.81, 1.84, 1.86 and 1.93 Å; nearest metal Ga at 2.74 Å", "moved_from_there_Å": 0.1, "s_electrons_gained_in_r²SCAN": 0.1, "initial-state_shift_in_r²SCAN_eV": 0.17, "of_which_the_change_from_the_perfect_film_eV": -0.11, "shift_with_the_hole_eV": {"r²SCAN": -0.31, "LAK": -0.33, "HSE06": -0.31}}], "other_atoms_within_4_Å": {"columns": "the atom (and its neighbours), its distance from the defect in Å, its initial-state shift in r²SCAN, and the change in that from the perfect film, in eV", "rows": ["O 139 (In3Ga) 2.43 0.44 0.23", "In 15 (5 O, was 6 O) 2.56 0.25 0.22", "In 1 (5 O) 2.70 0.08 0.23", "O 160 (In3) 2.70 0.03 0.29", "O 125 (In2Ga) 2.80 0.13 0.18", "O 144 (InGaZn) 2.84 -0.39 -0.13", "O 106 (Ga3) 2.94 0.09 -0.06", "O 79 (InGa2) 3.13 -0.29 -0.07", "O 152 (In3) 3.22 -0.37 0.04", "Ga 24 (5 O) 3.24 0.39 0.18", "O 72 (In3Ga) 3.37 0.07 0.11", "Ga 37 (4 O) 3.44 -0.33 0.01", "O 98 (In2Zn) 3.47 -0.27 0.10", "O 133 (In3Ga) 3.49 0.25 0.25", "O 77 (In3Ga) 3.65 -0.08 0.01", "O 145 (In3Zn, was In2Zn) 3.91 -0.39 -0.14"]}, "initial-state_shifts_in_r²SCAN_of_the_cell's_95_O": {"mean_change_from_the_perfect_film_of_the_13_within_4_Å_eV": 0.04, "greatest_eV": {"here": 0.78, "at_the_same_sites_in_the_perfect_film": 0.8}, "number_over_+0.8_eV": {"here": 0, "at_the_same_sites_in_the_perfect_film": 1}}, "mean_seconds_for_one_hole_on_16_vCPUs,_with_the_last_two_starting_from_r²SCAN's_orbitals": {"the start in PBEsol": 260, "r²SCAN": 397, "LAK": 437, "HSE06": 2660}, "run_times": ["r²SCAN ground state, with core levels and field gradients, in VASP, 2 runs (167 to 168 atoms): 896 to 902 s each on 16 vCPUs (AMD EPYC).", "single points with a core hole in r²SCAN, then LAK, then HSE06, in VASP, 3 runs (167 atoms): 3,183 to 4,587 s each on 16 vCPUs (Intel Xeon).", "LAK ground state, with core levels and field gradients, in VASP (167 atoms): 1,071 s on 16 vCPUs (AMD EPYC).", "HSE06 ground state, with core levels and field gradients, in VASP (167 atoms): 2,794 s on 16 vCPUs (Intel Xeon)."]}